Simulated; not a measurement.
{"formula": "AuRh5Se8", "space_group": "F-43m", "property": "Mössbauer parameters", "of": {"nucleus": "197Au"}, "method": {"name": "r²SCAN", "program": "dft", "known_error": "Those of linear gold(I) were 11 to 38% too small, and those of square-planar gold(III) up to 1.9 mm/s off, most of all where the measured one is near zero. These runs use the DFT code's usual PAW data, as the ground state did."}, "notes": ["The hyperfine field rests on the calculated magnetic order, leaves out its orbital and dipolar parts, which can be as large, and isn't given as a value. It has hardly been tested at this nucleus, and may be several times off.", "Spin–orbit coupling is left out, which can move the gradients at and beside Au. In our tests it moved some heavy elements' by next to nothing, and Bi's in Bi₂Se₃ by over half.", "The gradients are those of the magnetic state, whose order, uneven filling of the orbitals or slight distortion can give a site a gradient or an asymmetry that the structure's symmetry forbids.", "The remaining notes are on the crystal's structure and ground state.", "The magnetic orders were compared without spin–orbit coupling, which is strong on Rh, and can change which is lowest."], "caution": "The crystal's structure or ground state is in some doubt; see the notes after the results.", "structure": {"cell": {"a": 10.432}, "sites": [["Au", "4a", 0, 0, 0], ["Rh", "4c", 0.25, 0.25, 0.25], ["Rh", "16e", 0.6253, 0.6253, 0.6253], ["Se", "16e", 0.3844, 0.3844, 0.3844], ["Se", "16e", 0.8607, 0.8607, 0.8607]], "relaxed_in": "r²SCAN", "starting_structure": "a calculated one from the Alexandria database"}, "values": {"sites": {"Au": {"isomer_shift_mm_per_s": null, "quadrupole_splitting_mm_per_s": 0.02, "contact_hyperfine_field_T": null}}}, "ground_state": {"method": "r²SCAN", "program": "dft", "energy_above_hull_meV_per_atom": 54, "magnetic_order": "antiferromagnetic"}, "notes_on_the_results": {"notes": ["The parameters are for atoms at rest. Velocities are for the γ ray of 77.3 keV. The splitting has the sign of eQVzz, for the ground level's tabulated quadrupole moment Q of +547 mb (Stone, IAEA, INDC(NDS)-0833, 2021).", "At Au the isomer shift comes out as +0.10 mm/s.", "At Au, a coarser mesh of k-points changes the quadrupole splitting by 0.01 mm/s.", "So its gradient, in 10²¹ V/m², isn't given as a value: Vzz = +0.22 along ⟨100⟩ and η = 0.", "At Au the calculation gives a contact hyperfine field of zero.", "By Löwdin's projections in the DFT code, Au's d orbitals hold 9.64 electrons, and dxy + dx²−y² − (dxz + dyz)/2 − dz² is 0.00, with z along the axis of Vzz. These counts move charge from anions to cations, so they compare only between sites with like neighbours, and to about 0.03 electron. A positive imbalance makes Vzz more positive, but uneven p orbitals, which aren't counted, often outweigh it.", "The isomer shift is against a source in Pt, from the density at the nucleus by a straight line that is fitted to the measured shifts of 12 sites. It misses those by nearly a fifth of their range, so the shift isn't given as a value.", "The structure's symmetry would allow no gradient at Au, but the magnetic order, or a distortion too slight to be shown, breaks that symmetry.", "The remaining notes are on the crystal's structure and ground state.", "DFT often gives a metal weak moments that the real one lacks, so this one's may not be real."]}, "run_times": {"this_property": ["r²SCAN single point with electric field gradients (28 atoms, 245 k-points, spin-polarised): 4.1 min on 16 vCPUs (Intel Xeon).", "r²SCAN single point with electric field gradients on a coarser k-mesh as a check (28 atoms, 96 k-points, spin-polarised): 2.1 min on 16 vCPUs (Intel Xeon).", "r²SCAN single point (28 atoms, 216 k-points, spin-polarised): 2.7 min on 16 vCPUs (AMD EPYC).", "Together these used 2.4 vCPU-hours."]}}